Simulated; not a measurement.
{"formula": "SrGa2As2", "space_group": "P6_3/mmc", "property": "electric field gradients and quadrupole couplings", "method": {"name": "r²SCAN", "program": "dft", "known_error": "In our tests on 74 crystals, 83 quadrupole couplings of various elements lay typically 10% from the measured ones, and within 25% four times in five, though small ones can be far off."}, "notes": ["The gradients are for atoms at rest. Vzz is the tensor's principal value of largest size. A coupling is the size of eQVzz/h, for the isotope's tabulated quadrupole moment Q (Stone, IAEA, INDC(NDS)-0833, 2021)."], "caution": "The crystal's structure or ground state is in some doubt; see the notes after the results.", "structure": {"cell": {"a": 4.048, "c": 17.196}, "sites": [["Sr", "2a", 0, 0, 0], ["Ga", "4f", "1/3", "2/3", 0.1788], ["As", "4f", "1/3", "2/3", 0.6211]], "relaxed_in": "r²SCAN", "starting_structure": "a guess, made by putting other elements into another crystal's structure, and relaxing or resizing it with learned potentials"}, "values": {"sites": {"Sr": {"Vzz_1e21_V_per_m2": -0.32, "asymmetry": 0.0, "isotope": "87Sr", "quadrupole_coupling_size_MHz": 2.35, "highest_NQR_line_MHz": 0.392}, "Ga": {"Vzz_1e21_V_per_m2": -6.48, "asymmetry": 0.0, "isotope": "69Ga", "quadrupole_coupling_size_MHz": 26.8, "highest_NQR_line_MHz": 13.4}, "As": {"Vzz_1e21_V_per_m2": -8.93, "asymmetry": 0.0, "Vzz_axis": "along c", "isotope": "75As", "quadrupole_coupling_size_MHz": 67.2, "highest_NQR_line_MHz": 33.6}}}, "ground_state": {"method": "r²SCAN", "program": "dft", "energy_above_hull_meV_per_atom": 13, "magnetic_order": "none"}, "notes_on_the_results": {"notes": ["By Löwdin's projections, As's p orbital along the axis of Vzz holds 1.36 electrons, and the two across it 1.20 each on average. These counts move charge from anions to cations, so they compare only between sites with like neighbours, and to about 0.03 electron. In our tests an imbalance of under 0.2 electron followed the gradient poorly.", "The remaining notes are on the crystal's structure and ground state.", "The crystal lies 13 meV per atom above another structure of this formula, one from the Materials Project in space group P2/m.", "In r²SCAN, a gap as narrow as this crystal's is often half the real one, or less."]}, "run_times": {"this_property": ["r²SCAN single point with electric field gradients (10 atoms, 243 k-points): 11 s on 4 vCPUs (AMD EPYC).", "r²SCAN single point (10 atoms, 243 k-points): 13 s on 4 vCPUs (AMD EPYC).", "Together these used 96 vCPU-seconds."]}}